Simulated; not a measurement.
{"fragment": "ZrF2", "formula": "ZrF2", "face": "D0₂₃-ZrAl₃(110)", "about": "Part of a network of reactions for the thermal atomic layer deposition of ZrAl3 on itself. The slab was cut from the crystal at rev-vdW-DF2's lattice (a = 4.007, c = 17.296 Å), and is 8.6 Å thick, with its lowest 57% of atoms held and Al outermost. In rev-vdW-DF2 it had the lowest surface energy of 26 endings of 5 low-index faces that aren't polar, each in its smallest cell, at chemical potentials midway between those of the film's equilibria with its two neighbouring solids. In rev-vdW-DF2's tests of this slab with Cl, CO and an adatom, a finer k-mesh than the energies' moved an energy of adsorption by up to 0.03 eV (1.9%), a wider cell (where the site was the same) by 0.01 eV (0.7%), and more held layers by 0.05 eV (3.6%), where the percentages are of those energies' mean size. The film is taken to be this form of the crystal, though it may grow in another, or be amorphous.", "method": "Plane-wave PAW DFT. rev-vdW-DF2 made the structures and vibrations, from starts that learned potentials proposed, and r²SCAN+rVV10, optB88-vdW and RPBE are single points on those structures. optB88-vdW is close kin to rev-vdW-DF2, so their agreement shows little, and RPBE has no dispersion, so it binds large fragments too weakly. A star marks what is adsorbed. Each fragment is alone in its cell on a clean face, where a film that grows is crowded and rough. Energies are electronic, with no zero-point energy unless they say so. The slab is Al66Zr18, with its lowest 48 atoms held, in a cell of 1.47 nm² by 25 Å, with a dipole correction. Its k-mesh is 2×2 shifted for structures and 3×3 shifted for energies, which are extrapolated from a Gaussian smearing of 0.2 eV. Each energy had a search for lower electronic states. rev-vdW-DF2's also tested for a magnet, and the other methods have spin only where it found one. Free molecules and solids were relaxed in rev-vdW-DF2 too, in cells and meshes of their own, and each method has one cutoff for them and the slab. Atoms count as bonded within 1.22 times the sum of their covalent radii plus 0.1 Å, and hollows of different stacking aren't told apart. Wavenumbers are with the slab held still, so by the reduced mass the stretch of a bond to one of its atoms is too low, by up to about half where that atom is much the lighter.", "search": "The learned potential PET-MAD relaxed 112 starts, which were made by docking it at random sites. It then tried 64 changes to the lowest. Another learned potential relaxed 144 more starts. DFT relaxed 5 of the proposed structures.", "known_errors": ["Against 9 binding energies of H, O and small molecules on Ru, Rh and Ir, derived from measurements, the mean absolute error was 0.33 eV (29% of the mean size) in rev-vdW-DF2, 0.49 (43%) in r²SCAN+rVV10, 0.33 (29%) in optB88-vdW and 0.29 (25%) in RPBE. In rev-vdW-DF2, all of them were too strong. RPBE's error is mostly that of NH₃ and two alkanes, which it binds too weakly or not at all. In rev-vdW-DF2, 7 differences between them of over 0.2 eV (0.61 on average) were 25% off, and 100% had the right sign. So rev-vdW-DF2 missed our pass mark (0.2 eV and 25%, with differences under 50% off and 85% right in sign). Trends between faces are barely tested. No measured case had a halogen, a precursor or a large ligand, or was on Mo or a compound.", "In all 26 whole reactions that were checked against tabulated enthalpies (of metal halides, carbonyls and RuO₄), all four methods put the way from the gaseous precursor to the film too far uphill, by a mean 1.6 to 1.9 eV a molecule (47% to 57% of the mean size). Their spread doesn't show this error, and how it's shared among the steps is unknown.", "A random 75 early fragments were searched again, about three times as hard and from another seed. In rev-vdW-DF2 that found a state over 0.1 eV lower (3% of a mean formation energy) in 6 of them, by at most 0.8 eV. The larger ones among them had had about 50 to 65 starts on PET-MAD, where later ones have 112."], "first_starts_that_became_something_else_on_PET-MAD": {"ZrF* + F*": 2}, "formation_energy_eV": {"reaction": "Zr(solid) + 2 HF(g) → ZrF2* + H2(g)", "rev-vdW-DF2": -4.09, "r²SCAN+rVV10": -4.42, "optB88-vdW": -4.27, "RPBE": -3.85, "range": "0.57 eV, 14% of their mean size (0.33 eV without RPBE)", "signs": "agree"}, "in_rev-vdW-DF2": {"bonded": "Zr to 5 Al; F to 1 Al", "bonds_to_the_slab_Å": {"Zr1–Al(s)": [2.85, 2.92, 2.93, 2.97, 3.07], "F2–Al(s)": [1.91]}, "own_bonds_Å": {"Zr1–F2": 2.1, "Zr1–F3": 1.92}, "bader_charge_e": 0.0, "bader_charges_e": {"Zr1": 1.57, "F2": -0.87, "F3": -0.69}, "work_function_eV": {"clean": 4.21, "with_it": 4.47}, "largest_move_of_a_slab_atom_Å": 0.36, "poses_and_their_eV_above_it_on_the_structures_mesh": [["Zr to 5 Al; F to 1 Al", 0.0], ["Zr to 5 Al; F to 1 Al", 0.08], ["Zr to 5 Al; F to 1 Al (×2)", 0.18]], "structure_Å": "Zr1 0.00 0.00 1.38; F2 -2.09 0.00 1.62; F3 0.98 0.42 2.98; Al(s) -0.04 -0.14 -1.47; Al(s) 0.52 -2.60 0.13; Al(s) 2.54 -0.66 0.00; Al(s) -0.55 2.39 -0.21; Al(s) -2.62 0.35 -0.18"}, "run_times": ["a search for a fragment's poses with the learned potential PET-MAD (87 atoms): 452 s on 16 vCPUs (AMD EPYC).", "relaxations with a learned potential, and not DFT (87 atoms): 24 s on one shared H100.", "rev-vdW-DF2 relaxation of a slab, 6 runs (84 to 87 atoms): 34 to 294 s each on 16 vCPUs (AMD EPYC, Intel Xeon).", "rev-vdW-DF2 single point on a slab, with a search for lower electronic states, 3 runs (84 to 87 atoms): 63 to 472 s each on 16 vCPUs (AMD EPYC, Intel Xeon).", "r²SCAN+rVV10 single point on a slab, with a search for lower electronic states, 2 runs (84 to 87 atoms): 94 to 99 s each on 16 vCPUs (AMD EPYC).", "optB88-vdW single point on a slab, with a search for lower electronic states, 2 runs (84 to 87 atoms): 32 to 56 s each on 16 vCPUs (AMD EPYC).", "RPBE single point on a slab, with a search for lower electronic states, 2 runs (84 to 87 atoms): 31 to 56 s each on 16 vCPUs (AMD EPYC, Intel Xeon).", "rev-vdW-DF2 force constants of an adsorbate by finite differences in the DFT code (87 atoms): 166 s on 16 vCPUs (AMD EPYC)."]}